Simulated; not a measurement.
{"formula": "Rb3Na2RhF9", "space_group": "P-3m1", "property": "Bader charges", "method": {"name": "r²SCAN, with Bader's analysis of the density", "program": "our DFT code", "known_error": "In our tests on over 100 crystals, our DFT code's and VASP's mean charges of an element differed by 0.01 e in the median, and by about 0.3 e at most, in perchlorates, where our DFT code's match a calculation with all the electrons."}, "notes": ["Sites are numbered by element in the order of the structure's list, and are given only where an element's atoms differ by 0.05 e or more.", "A Bader charge is not an oxidation state: in a salt it's usually smaller, and in an alloy it also counts how the atoms share the space.", "Our own script averages the atoms' charges, and gives any maximum of the density on a bond between two like atoms of a non-metal or metalloid to those atoms.", "The remaining notes are on the crystal's structure and ground state.", "r²SCAN can choose the wrong magnetic order, or give one to a crystal that really has none."], "caution": "The crystal's structure or ground state is in some doubt; see the notes after the results.", "values": {"mean_charges_e": {"Rb": 0.9, "Na": 0.9, "Rh": 2.01, "F": -0.72}, "charges_of_unlike_sites_e": {"F1": -0.87, "F2": -0.65}, "mean_basin_volumes_Å3": {"Rb": 25.0, "Na": 7.9, "Rh": 10.4, "F": 15.7}}, "structure": {"cell": {"a": 6.105, "c": 7.499}, "sites": [["Rb", "1a", 0, 0, 0], ["Rb", "2d", "1/3", "2/3", 0.28], ["Na", "2d", "1/3", "2/3", 0.8344], ["Rh", "1b", 0, 0, 0.5], ["F", "3e", 0.5, 0, 0], ["F", "6i", 0.1495, 0.8505, 0.6457]], "relaxed_in": "r²SCAN", "starting_structure": "a calculated one from the Alexandria database"}, "ground_state": {"method": "r²SCAN", "program": "our DFT code", "energy_above_hull_meV_per_atom": 27, "magnetic_order": "antiferromagnetic", "kind_of_order_is_decided_in_this_method": false}, "notes_on_the_results": {"notes": ["The remaining notes are on the crystal's structure and ground state.", "The magnetic order is undecided, since the lowest states are too close to rank with confidence.", "A distortion to a lower symmetry strains the crystal by up to 0.5% and shifts atoms by up to 0.05 Å, which is averaged out in the structure that is given.", "Without a U, the gap in r²SCAN of a compound with moments on an open d shell can be several times too narrow.", "The ground state leaves out spin–orbit coupling, which is strong on Rh, and can change or remove the moments, and with them the order and any gap."]}, "run_times": {"this_property": ["Our DFT code, r²SCAN single point with Bader charges (30 atoms, 90 k-points, spin-polarised): 3.2 min on 16 vCPUs (Intel Xeon)."]}}